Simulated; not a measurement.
{"formula": "CaInVF6", "space_group": "P312", "property": "piezoelectric response", "method": {"name": "r²SCAN+U (U = 1 eV on V), from the Berry phases and stresses of strained cells, the Born charges and the vibrations at Γ, at 0 K, with those charges from Berry phases, and with the electronic permittivity in HSE06, in its magnetic order", "program": "dft", "known_error": "In our tests of r²SCAN on three crystals like wurtzite, d₃₃ was 2 to 20% from the measured one, and a soft crystal's coefficients, or those whose electrons' and atoms' parts largely cancel, can be much further off; none of those tests was on a magnet."}, "notes": ["Perturbation theory here doesn't take r²SCAN with spin, so the electronic permittivity, on which k² and g rest in part, is HSE06's. In our tests HSE06's electronic permittivity was 5% below the measured one in MnO, and 7 to 25% below PBEsol+U's in four oxides.", "The coefficients are the independent ones of one domain, in Voigt's notation, with x along a and y in the plane of a and b. e is for a held strain, and d for a free crystal. Both change sign in the inverted crystal.", "The remaining notes are on the crystal's structure and ground state.", "In our tests on five chlorides and bromides, the gap in r²SCAN with a U was up to 1.5 eV too narrow. We have tested no fluoride, whose gap may be several eV too narrow.", "r²SCAN+U can choose the wrong magnetic order, or give one to a crystal that really has none."], "caution": "The crystal's structure or ground state is in some doubt; see the notes after the results.", "structure": {"cell": {"a": 5.712, "c": 5.647}, "sites": [["Ca", "1a", 0, 0, 0], ["In", "1d", "1/3", "2/3", 0.5], ["V", "1e", "2/3", "1/3", 0], ["F", "6l", 0.3732, 0.0576, 0.8089]], "relaxed_in": "r²SCAN+U (U = 1 eV on V)", "starting_structure": "a calculated one from the Alexandria database"}, "values": {"largest_longitudinal_e_C_per_m2": 0.5, "largest_longitudinal_d_pC_per_N": 30.9, "largest_shear_d_pC_per_N": 64.1, "size_of_hydrostatic_d_pC_per_N": 0.0, "largest_longitudinal_g_mV_m_per_N": 257, "largest_thickness_coupling_k2_percent": 4.1, "largest_shear_thickness_coupling_k2_percent": 24.5, "largest_clamped_film_e31f_C_per_m2": 0.86, "largest_harvesting_figure_GPa": 8.1, "e_C_per_m2": {"e14": 0.04, "e22": -0.5}, "d_pC_per_N": {"d14": 24.2, "d22": -30.9}, "elastic_constants_GPa": {"C11": 65.8, "C12": 47.3, "C13": 23.2, "C33": 27.2, "C44": 9.6, "C15": 3.1}}, "ground_state": {"method": "r²SCAN+U", "program": "dft", "energy_above_hull_meV_per_atom": 83, "magnetic_order": "ferromagnetic", "kind_of_order_is_decided_in_this_method": false}, "notes_on_the_results": {"notes": ["The longitudinal e is largest in size along the lattice's [1 −1 0], at −0.50 C/m². Of that, −0.04 comes from the electrons with the atoms held, and −0.46 from the atoms' shifts.", "A plate's most nearly longitudinal thickness vibration has a coupling k² of up to 4.1%, with the plate's normal along the lattice's [1 −1 0]. Along it, the static permittivity with the cell held is 10.0, and the stiffness against stretching is 66 GPa. A shear thickness vibration's k² is up to 24.5%, with the normal along (x, y, z) = (0.99, 0.00, 0.16). Its motion is along (x, y, z) = (0.00, 1.00, 0.00), with an e of 0.49 C/m² in size and a stiffness at zero field of 8.3 GPa. The static permittivity along that normal is 10.2.", "In a film that its substrate holds in the plane, the transverse coefficient e₃₁,f, which is the charge on its faces for a stretch in the plane, is up to 0.86 C/m² in size, with the film's normal along the lattice's [1 −1 0]. With that normal, e₃₁,f is +0.86 C/m² for a stretch along (x, y, z) = (0.50, 0.86, 0.09), against +0.17 for one across that. Of the +0.86, +0.06 comes from the electrons with the atoms held, and +0.80 from the atoms' shifts. The harvesting figure e₃₁,f²/ε is up to 8.1 GPa, with the normal along the lattice's [1 −1 0], where the film's relative permittivity is 10.4.", "In size, the largest longitudinal d is 30.9 pC/N, along the lattice's [1 −1 0]. The largest voltage coefficient g of a plate with electrodes on its faces, which is d over the free crystal's permittivity, both along its normal, is 257 mV m/N, along the lattice's [1 −1 0]. The largest shear coefficient of any cut is 64.1 pC/N in size, with the field along (x, y, z) = (0.98, 0.00, 0.19), and the shear in a plane that contains the field. The crystal isn't polar, so an equal pressure on all sides gives no polarisation.", "A comparison in PBEsol, with a U of 2.4 eV on V, on the crystal relaxed again, gave no result. Under a small strain the magnetic atoms' orbitals changed their filling, so the response couldn't be followed. That relaxation, and any run in PBEsol with phonons or Berry phases, count in this record's times, but not in its values.", "The remaining notes are on the crystal's structure and ground state.", "The magnetic order is undecided, since the lowest states are too close to rank with confidence.", "The gap depends on the order: in r²SCAN+U and on the same k-points, another state, with opposed spins and no net moment, has a gap that is 0.13 eV wider."]}, "run_times": {"this_property": ["r²SCAN+U finite-difference Γ-point phonons with their ground state (9 atoms, 5×5×5 k-mesh, spin-polarised): 7.8 min on 16 vCPUs (Intel Xeon).", "r²SCAN+U single point with Berry-phase polarisation, 2 runs (9 atoms, spin-polarised): 22 s (6×6×6 k-mesh) and 25 s (5×5×5 k-mesh) on 4 vCPUs (Intel Xeon).", "r²SCAN+U single point with Berry-phase polarisation, 13 runs (9 atoms, spin-polarised): from 9 s (5×5×5 k-mesh) to 38 s (6×6×6 k-mesh) on 16 vCPUs, summing to 5.1 min.", "HSE06 single point (9 atoms, 36 k-points, spin-polarised): 31 s on 16 vCPUs (AMD EPYC).", "HSE06 DFPT permittivity and Born charges with their ground state (9 atoms, 36 k-points, further k-points of its own for the field's response, spin-polarised): 3.2 min on 16 vCPUs (Intel Xeon).", "PBEsol+U single point, 4 runs (9 atoms, 4×4×4 k-mesh, spin-polarised): from 6 s to 8 s (light settings) on 4 vCPUs (AMD EPYC), summing to 30 s.", "PBEsol+U search for the lowest filling of the orbitals, 2 runs (9 atoms, 3×3×3 k-mesh, spin-polarised, light settings): 7 to 14 s each on 4 vCPUs (AMD EPYC).", "PBEsol+U relaxation (9 atoms, 4×4×4 k-mesh, spin-polarised, 6 steps): 15 s on 4 vCPUs (AMD EPYC).", "PBEsol+U relaxation (9 atoms, 7×7×7 k-mesh, spin-polarised, 2 steps): 10 s on 16 vCPUs (AMD EPYC).", "PBEsol+U single point with band energies, 2 runs (9 atoms, 7×7×7 k-mesh, spin-polarised): 23 s (bands at 28 k-points) and 32 s (bands at 74 k-points) on 4 vCPUs (AMD EPYC).", "PBEsol+U DFPT Γ-point phonons, permittivity and Born charges with their ground state (9 atoms, 5×5×5 k-mesh, 6×6×6 k-mesh for the field's response in a reduced basis, 8×8×8 k-mesh for the sum of the electric susceptibility, spin-polarised): 2.5 min on 16 vCPUs (AMD EPYC).", "PBEsol+U single point with Berry-phase polarisation, 4 runs (9 atoms, 6×6×6 k-mesh, spin-polarised): 27 to 60 s each on 4 vCPUs (Intel Xeon), summing to 3.2 min.", "Together these used 5.5 vCPU-hours."]}}